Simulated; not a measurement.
{"material": "Ge/ZnSe on Ge(110)", "family": "junctions between semiconductors of different families", "design": {"substrate": "Ge", "face": "110", "first": "Ge", "second": "ZnSe"}, "junction": "Ge/ZnSe on Ge(110)", "substrate": "Ge", "face": "110", "method": "VASP. Each layer is strained to the substrate's lattice and relaxed in r²SCAN+rVV10. Its band edges are HSE06's, plus the shift that spin–orbit coupling gives the valence edge in r²SCAN. A superlattice of the two, relaxed in r²SCAN, lines them up. An alloy's conduction edge is the centre of its lowest unfolded valley.", "check_against_measurements": {"summary": "Against 14 measured junctions between families, the barrier for holes missed by 0.38 eV on average and by up to 0.75. Ten have germanium or its tin alloy as one side, six of them from one laboratory, and all ten steps came out too large in size. Only two join a III–V to a II–VI, and both came out about 0.2 eV too small. The other two, with silicon and copper chloride, came out 0.6 eV too small, and silicon-rich layers were left out of these rules after that was seen. Ten were measured on (001), where the offset depends on the interface's make-up, and all were calculated on (110). Barriers for electrons missed by 0.34 on average, their changes were no better than predicting none, and the gaps weren't scored.", "properties": {"barrier for holes": {"bar": "missed, with values 0.38 eV off on average against a bar of 0.34, though its error in a change is 0.17 where predicting no change has 0.49", "least_change_taken_as_resolved": "0.65 eV"}}, "failed": {"barrier for electrons": "an error in a change of 0.34 eV, against a bar of 0.17 and 0.33 for predicting no change"}}, "limits": "The atoms are at rest and the interfaces abrupt. Each layer is taken as coherent and uniform, whether or not it could be grown so. This method's gaps are mostly too small, by up to about 0.3 eV in cubic III–V compounds, 0.5 in cubic II–VI ones and 0.9 in ZnO, so it can close a narrow gap that is really open. Real interfaces between families mix and dope each other, which is left out.", "definition": "A barrier is the step in energy that a carrier meets in passing from the first layer into the second, as the mean of the superlattice's two interfaces. For electrons it is the second layer's conduction edge less the first's, and for holes the first layer's valence edge less the second's.", "barriers_eV": {"HSE06": {"electrons": 0.048, "holes": 1.582}, "HSE06 with spin–orbit coupling": {"electrons": 0.048, "holes": 1.554}}, "alignment_as_calculated": "of type I, with both carriers in the first layer, though its smaller barrier is near enough to zero for the method's error to change the type", "first_layer": {"material": "Ge", "cell": "four atoms", "unstrained_a_by_Vegards_law_A": 5.65, "mean_strain_in_plane_percent": 0.0, "strain_along_growth_axis_percent": -0.0, "mean_tensile_stress_in_plane_GPa": -0.1, "mean_bond_lengths_A": {"Ge–Ge": 2.447}, "band_gap_eV": {"HSE06": 0.812, "HSE06 with spin–orbit coupling": 0.716}, "HSE06_valleys_above_conduction_edge_eV": {"L": [-0.0, -0.0, 0.0, 0.0], "Γ": [0.09], "Δ": [0.24, 0.24, 0.24], "X": [0.44, 0.44, 0.44]}, "r2SCAN_splitting_of_top_two_valence_bands_eV": 0.0, "structure_before_relaxing": {"cell_A": [[3.995, 0.0, 0.0], [0.0, 5.65, 0.0], [0.0, 0.0, 3.995]], "symbols": ["Ge", "Ge", "Ge", "Ge"], "positions_A": [[0.0, 0.0, 0.999], [0.0, 1.412, 2.996], [1.998, 2.825, 2.996], [1.998, 4.238, 0.999]]}, "structure_after_relaxing": {"cell_A": [[3.995, 0.0, 0.0], [0.0, 5.65, 0.0], [0.0, 0.0, 3.995]], "symbols": ["Ge", "Ge", "Ge", "Ge"], "positions_A": [[0.0, 0.0, 0.999], [0.0, 1.412, 2.996], [1.998, 2.825, 2.996], [1.998, 4.238, 0.999]]}}, "second_layer": {"material": "ZnSe", "cell": "four atoms", "unstrained_a_by_Vegards_law_A": 5.647, "mean_strain_in_plane_percent": 0.05, "strain_along_growth_axis_percent": -0.03, "mean_tensile_stress_in_plane_GPa": 0.1, "mean_bond_lengths_A": {"Zn–Se": 2.446}, "band_gap_eV": {"HSE06": 2.442, "HSE06 with spin–orbit coupling": 2.319}, "HSE06_valleys_above_conduction_edge_eV": {"Γ": [0.0], "L": [1.22, 1.22, 1.22, 1.22], "X": [1.38, 1.38, 1.39], "Δ": [1.51, 1.51, 1.51]}, "r2SCAN_splitting_of_top_two_valence_bands_eV": 0.002, "structure_before_relaxing": {"cell_A": [[3.995, 0.0, 0.0], [0.0, 5.65, 0.0], [0.0, 0.0, 3.992]], "symbols": ["Zn", "Se", "Zn", "Se"], "positions_A": [[0.0, 0.0, 0.998], [0.0, 1.412, 2.994], [1.998, 2.825, 2.994], [1.998, 4.238, 0.998]]}, "structure_after_relaxing": {"cell_A": [[3.995, 0.0, 0.0], [0.0, 5.65, 0.0], [0.0, 0.0, 3.992]], "symbols": ["Zn", "Se", "Zn", "Se"], "positions_A": [[0.0, 0.0, 0.998], [0.0, 1.412, 2.994], [1.998, 2.825, 2.994], [1.998, 4.238, 0.998]]}}, "superlattice_before_relaxing": {"cell_A": [[3.995, 0.0, 0.0], [0.0, 5.65, 0.0], [0.0, 0.0, 31.948]], "symbols": ["Ge", "Ge", "Ge", "Ge", "Ge", "Ge", "Ge", "Ge", "Ge", "Ge", "Ge", "Ge", "Ge", "Ge", "Ge", "Ge", "Zn", "Se", "Zn", "Se", "Zn", "Se", "Zn", "Se", "Zn", "Se", "Zn", "Se", "Zn", "Se", "Zn", "Se"], "positions_A": [[3.995, 0.0, 0.999], [3.995, 1.412, 2.996], [1.998, 2.825, 2.996], [1.998, 4.238, 0.999], [3.995, 0.0, 4.994], [3.995, 1.412, 6.992], [1.998, 2.825, 6.992], [1.998, 4.238, 4.994], [3.995, 0.0, 8.989], [3.995, 1.412, 10.987], [1.998, 2.825, 10.987], [1.998, 4.238, 8.989], [3.995, 0.0, 12.984], [3.995, 1.412, 14.982], [1.998, 2.825, 14.982], [1.998, 4.238, 12.984], [3.995, 0.0, 16.979], [3.995, 1.412, 18.974], [1.998, 2.825, 18.974], [1.998, 4.238, 16.979], [3.995, 0.0, 20.97], [3.995, 1.412, 22.966], [1.998, 2.825, 22.966], [1.998, 4.238, 20.97], [3.995, 0.0, 24.962], [3.995, 1.412, 26.958], [1.998, 2.825, 26.958], [1.998, 4.238, 24.962], [3.995, 0.0, 28.954], [3.995, 1.412, 30.95], [1.998, 2.825, 30.95], [1.998, 4.238, 28.954]]}, "superlattice_after_relaxing": {"cell_A": [[3.995, 0.0, 0.0], [0.0, 5.65, 0.0], [0.0, 0.0, 31.948]], "symbols": ["Ge", "Ge", "Ge", "Ge", "Ge", "Ge", "Ge", "Ge", "Ge", "Ge", "Ge", "Ge", "Ge", "Ge", "Ge", "Ge", "Zn", "Se", "Zn", "Se", "Zn", "Se", "Zn", "Se", "Zn", "Se", "Zn", "Se", "Zn", "Se", "Zn", "Se"], "positions_A": [[3.996, 0.029, 1.101], [3.996, 1.587, 2.993], [1.998, 2.997, 3.008], [1.999, 4.285, 0.937], [3.995, 0.151, 4.983], [3.995, 1.566, 6.981], [1.998, 2.978, 7.004], [1.998, 4.389, 5.01], [3.995, 0.153, 8.976], [3.995, 1.564, 10.97], [1.997, 2.976, 10.997], [1.997, 4.391, 8.999], [3.994, 0.172, 12.973], [3.994, 1.46, 15.043], [1.997, 2.854, 14.878], [1.997, 4.412, 12.986], [3.994, -0.022, 16.919], [3.994, 1.259, 19.015], [1.996, 2.657, 18.982], [1.996, 4.144, 17.005], [3.994, -0.151, 21.0], [3.995, 1.267, 22.983], [1.997, 2.676, 22.958], [1.997, 4.09, 20.965], [3.996, -0.15, 24.971], [3.996, 1.265, 26.964], [1.999, 2.673, 26.93], [1.998, 4.092, 24.946], [3.997, -0.168, 28.946], [3.997, 1.319, 30.922], [1.999, 2.803, 31.009], [1.999, 4.084, 28.913]]}, "run_times": ["r²SCAN+rVV10 relaxation of a strained layer in VASP, 2 runs (4 atoms): 65 to 89 s each on 16 vCPUs (AMD EPYC, Intel Xeon).", "r²SCAN and HSE06 levels of a strained layer in VASP, 2 runs (4 atoms): 162 to 246 s each on 16 vCPUs (AMD EPYC, Intel Xeon).", "r²SCAN levels of a strained layer, without and with spin–orbit coupling, in VASP, 2 runs (4 atoms): 37 to 62 s each on 16 vCPUs (Intel Xeon).", "r²SCAN relaxation of the superlattice in VASP (32 atoms): 1,438 s on 16 vCPUs (AMD EPYC)."]}